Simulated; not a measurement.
{"formula": "SrLa5Au6", "space_group": "Cmmm", "property": "plasma frequency and Fermi velocity", "method": {"name": "r²SCAN", "program": "The DFT code and BoltzTraP2 26.3.1", "known_error": "In our tests on 28 metals, its plasma frequencies missed the measured ones by 13% in the median and were mostly too high, most of all in the magnets Fe and FeSn, at 1.7 and 2.6 times the measured."}, "notes": ["BoltzTraP2 interpolated the bands from 14034 irreducible k-points. The sums over the Fermi surface are at 300 K, without spin–orbit coupling. The plasma frequency is Drude's, unscreened. All electrons are taken to have one mean free path λ, which isn't calculated. Correlations that make electrons heavier are left out."], "structure": {"cell": {"a": 5.336, "b": 16.064, "c": 7.547}, "sites": [["Sr", "2a", 0, 0, 0], ["La", "2d", 0, 0, 0.5], ["La", "4i", 0, 0.3376, 0], ["La", "4j", 0, 0.3341, 0.5], ["Au", "4l", 0, 0.5, 0.2641], ["Au", "8n", 0, 0.173, 0.251]], "relaxed_in": "r²SCAN", "starting_structure": "a calculated one from the Alexandria database"}, "values": {"plasma_frequency_eV": 4.29, "rms_fermi_velocity_1e5_m_per_s": 5.11, "resistivity_times_mean_free_path_1e-16_ohm_m2": 14.5, "lowest_plasma_frequency_eV": 4.05, "highest_plasma_frequency_eV": 4.67, "resistivity_times_mean_free_path_along_best_axis_1e-16_ohm_m2": 12.2, "resistivity_times_mean_free_path_along_worst_axis_1e-16_ohm_m2": 16.5}, "ground_state": {"method": "r²SCAN", "program": "dft", "energy_above_hull_meV_per_atom": 54, "magnetic_order": "none"}, "notes_on_the_results": {"notes": ["The plasma frequency is 4.67 eV along a, 4.14 along b and 4.05 along c, with a root mean square of 4.29. On their own k-mesh, these sums have 0.73 states per eV and atom at the Fermi level.", "The resistivity times λ is 12.2 × 10⁻¹⁶ Ω m² along a, 15.5 along b and 16.5 along c, with a harmonic mean of 14.5."]}, "run_times": {"this_property": ["r²SCAN single point with band energies, 35 runs (12 atoms, 144 k-points): from 22 s (bands at 116 k-points) to 1.7 min (bands at 877 k-points) on 16 vCPUs (Intel Xeon), summing to 37 min.", "BoltzTraP2, band interpolation and Boltzmann transport, 5 runs (12 atoms, 9 bands): from 4 s (50 irreducible k-points) to 29 s (1,881 irreducible k-points) on 4 vCPUs (AMD EPYC), summing to 49 s.", "BoltzTraP2, band interpolation and Boltzmann transport, 2 runs (12 atoms, 9 bands): 80 s (5,213 irreducible k-points) and 13 min (14,034 irreducible k-points) on 32 vCPUs.", "Together these used 18 vCPU-hours."]}}